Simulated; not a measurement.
{"formula": "Ti2Pt2Zn", "space_group": "P4/mbm", "property": "orbital make-up of the electronic states", "method": {"name": "r²SCAN, with Löwdin's projections of the states", "program": "our DFT code", "known_error": "In our tests on 61 crystals, our DFT code and VASP agreed within 0.05 eV on a centre and 1 point on a share nine times in ten, but another choice of orbitals often changes a share by 10 to 60% of itself, and typically moves a centre by 0.1 eV, or by 0.3 for an early metal's d and 0.7 for a metal's p."}, "notes": ["Our DFT code projects the states on free atoms' orbitals, made orthogonal by Löwdin's method, and our own script averages over energy, so counts and shares are approximate.", "A shell's centre is the mean energy of the middle 80% of its filled states, over all its element's atoms, and its marks are the means around their 10% and 90% points. Its count includes its share of the bonds, so a formally empty shell has one too.", "In our tests against measurement (in arXiv:1505.05245 and arXiv:2007.11150), r²SCAN put the d states of Zn and Cd 1.6 to 3.2 eV too high.", "Energies are from the Fermi level, and states are counted down to −12 eV, or −17 for Ti 3d and Zn 3d. A shell may have gaps between its marks, so its centre is a mean and needn't be a level. Weight in a distant band can pull a mark far out, and the centre too.", "Densities of states are of both spins, and are converged to about 5%, except beside narrow peaks and in dips. Those at the Fermi level are averaged over about 0.1 eV, so beside a steep edge they take in its tail.", "The rest of the states lies in shells that aren't named, such as most elements' outer s, or in no orbital, as between the atoms. Most metals' empty p shells aren't projected on, so their neighbours' counts and shares take in part of that weight.", "These states are calculated without spin–orbit coupling, which would split Pt 5d."], "values": {"filled_shells": {"Ti 3d": {"electrons_per_atom": 2.9, "centre_eV": -2.4, "lower_mark_eV": -5.6, "upper_mark_eV": -0.3}, "Pt 5d": {"electrons_per_atom": 8.9, "centre_eV": -4.3, "lower_mark_eV": -5.9, "upper_mark_eV": -2.7}, "Zn 3d": {"electrons_per_atom": 10.0, "centre_eV": -7.23, "lower_mark_eV": -7.4, "upper_mark_eV": -6.8}}, "states_at_the_fermi_level_per_eV_per_atom": 0.41, "mean_states_per_eV_per_atom_in_ranges_from_the_fermi_level": {"−1.5 to 0 eV": 0.58, "−0.3 to 0 eV": 0.6, "0 to 0.3 eV": 0.42, "0 to 1.5 eV": 1.02}, "shares_at_the_fermi_level_percent": {"Ti 3d": 62, "Pt 5d": 15, "the rest": 23}, "states_at_the_fermi_level_per_eV_per_atom_of_its_element": {"Ti 3d": 0.64, "Pt 5d": 0.16, "Zn 3d": 0.007}}, "structure": {"cell": {"a": 7.281, "c": 3.052}, "sites": [["Ti", "4g", 0.1672, 0.6672, 0], ["Pt", "4h", 0.3664, 0.8664, 0.5], ["Zn", "2b", 0, 0, 0.5]], "relaxed_in": "r²SCAN", "starting_structure": "a calculated one from the Alexandria database"}, "ground_state": {"method": "r²SCAN", "program": "our DFT code", "energy_above_hull_meV_per_atom": 91, "magnetic_order": "none"}, "notes_on_the_results": {"notes": ["Within 1.5 eV of the Fermi level the density of states, per eV and atom and averaged over about 0.1 eV, is highest (1.97) at +1.35 eV. Within 1.5 eV of the Fermi level it is lowest (0.26) at −1.30 eV."]}, "run_times": {"this_property": ["Our DFT code, r²SCAN single point with density of states (10 atoms, 300 k-points, 1,701-point k-mesh for the density of states): 15 s on 16 vCPUs (AMD EPYC)."]}}